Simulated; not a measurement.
{"formula": "Sr5Ag2N", "space_group": "Fmmm", "property": "electric field gradients and quadrupole couplings", "method": {"name": "r²SCAN+rVV10", "program": "dft", "known_error": "In our tests on 74 crystals, 83 quadrupole couplings of various elements lay typically 10% from the measured ones, and within 25% four times in five, though small ones can be far off."}, "notes": ["The gradients are for atoms at rest. Vzz is the tensor's principal value of largest size. A coupling is the size of eQVzz/h, for the isotope's tabulated quadrupole moment Q (Stone, IAEA, INDC(NDS)-0833, 2021). A site's number counts its element's sites in the structure's order."], "caution": "Some of these results are doubtful; see the notes after them.", "values": {"sites": {"Sr1": {"Vzz_1e21_V_per_m2": -19.4, "asymmetry": 0.26, "isotope": "87Sr", "quadrupole_coupling_size_MHz": 143, "highest_NQR_line_MHz": 23.7}, "Sr2": {"Vzz_1e21_V_per_m2": -5.57, "asymmetry": 0.17, "isotope": "87Sr", "quadrupole_coupling_size_MHz": 41.1, "highest_NQR_line_MHz": 6.83}, "Ag": {"Vzz_1e21_V_per_m2": 7.69, "asymmetry": 0.94}, "N": {"Vzz_1e21_V_per_m2": -0.47, "asymmetry": 0.64, "Vzz_axis": "along a (towards a neighbouring Sr)", "isotope": "14N", "quadrupole_coupling_size_MHz": 0.232, "highest_NQR_line_MHz": 0.211}}}, "structure": {"cell": {"a": 5.234, "b": 13.559, "c": 15.337}, "sites": [["Sr", "4a", 0, 0, 0], ["Sr", "16m", 0, 0.1334, 0.3784], ["Ag", "8i", 0, 0, 0.2084], ["N", "4b", 0, 0, 0.5]], "relaxed_in": "r²SCAN+rVV10", "starting_structure": "a calculated one from the Alexandria database"}, "ground_state": {"method": "r²SCAN+rVV10", "program": "dft", "energy_above_hull_meV_per_atom": 74, "magnetic_order": "none"}, "notes_on_the_results": {"notes": ["By Löwdin's projections, N's p orbital along the axis of Vzz holds 1.42 electrons, and the two across it 1.41 each on average. These counts move charge from anions to cations, so they compare only between sites with like neighbours, and to about 0.03 electron. In our tests an imbalance of under 0.2 electron followed the gradient poorly.", "At Sr1, Sr2 and Ag, a coarser mesh of k-points may change the gradient by up to a quarter, or by 0.04 × 10²¹ V/m² where it is small.", "Where the asymmetry is near 1, Vzz's sign and axis say little."]}, "run_times": {"this_property": ["r²SCAN+rVV10 single point with electric field gradients, 2 runs (8 atoms): 11 s (768 k-points) and 26 s (1,536 k-points) on 16 vCPUs.", "r²SCAN+rVV10 single point (8 atoms, 320 k-points): 79 s on 4 vCPUs (Intel Xeon).", "Together these used 15 vCPU-minutes."]}}